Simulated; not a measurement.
{"formula": "Ge3O4", "space_group": "P4_2/mbc", "property": "point defect", "of": {"defect": "F on O's site", "site": ["O", "8g", 0.3318, 0.8318, 0.25]}, "method": {"name": "HSE06 supercell at one k-point, with the atoms held where r²SCAN left them after a search in PBEsol, and corrected for its size", "program": "VASP 6.6.1, with our DFT code for the band gap and the permittivities, and pydefect 0.10.1 for the correction"}, "notes": ["Only the nearest neighbours are listed, so longer bonds may be left out.", "The remaining notes are on the crystal's structure and ground state.", "The gap in r²SCAN is typically 20 to 30% too narrow, by our tests."], "caution": "Some of these results are doubtful; see the notes after them.", "values": {"host_band_gap_eV": 3.18, "stable_charges": [1, -1], "transition_levels": [{"charges": "+1/-1", "above_valence_band_eV": 2.07, "below_conduction_band_eV": 1.11}]}, "structure": {"cell": {"a": 8.042, "c": 5.641}, "sites": [["Ge", "4d", 0, 0.5, 0.25], ["Ge", "8h", 0.1479, 0.1674, 0], ["O", "8g", 0.3318, 0.8318, 0.25], ["O", "8h", 0.1023, 0.6203, 0]], "relaxed_in": "r²SCAN", "starting_structure": "a guess, made by putting other elements into another crystal's structure, and relaxing or resizing it with learned potentials"}, "ground_state": {"method": "r²SCAN", "program": "our DFT code", "energy_above_hull_meV_per_atom": 100, "magnetic_order": "none"}, "notes_on_the_results": {"notes": ["Charges from +1 to −1 were calculated, in a supercell of 56 atoms whose images lie 9.8 Å apart. There, at one mean-value k-point, away from Γ, VASP relaxed 13 defect structures with PBEsol, and then, with r²SCAN, the best at each charge that the defect held. A relaxation stops, often at its first step in the second functional, once it is predicted to gain under 4 meV more in the first or 8 meV in the second, and that gain is counted. One that runs out of steps may have up to 50 meV left. The size correction (after Kumagai and Oba) uses a static permittivity of 12.1 to 15.7 by axis. Of two sites it is on the one that is lowest at a charge of +1, by 0.14 eV in PBEsol. Its other charges were started only there, and on another site its levels may differ.", "VASP then ran HSE06 on four of the defect's structures and on the perfect cell, with the atoms held. Those are the states that were stable in r²SCAN or might become so, and the hybrid hasn't tested any other charge. The valence-band top is the perfect cell's highest level, moved by r²SCAN's step from its k-point to the true top, and the gap of 3.2 eV is HSE06's by our DFT code.", "As the Fermi level rises through the gap, the defect's charge goes from +1 to −1. (+1/−1) lies 2.07 eV above the valence-band top and 1.11 eV below the conduction-band bottom. It takes more than one electron at once (negative U), and there the charge 0 lies 0.32 eV higher.", "Counting from the valence-band top, the study from r²SCAN's energies, in the same gap, has (+1/−1) at 1.99 eV.", "At a charge of +1, it has 3 Ge at 2.09 to 2.16 Å, where O had 3 Ge at 1.91 to 1.94 Å. At a charge of −1, it has 2 Ge at 1.93 to 2.21 Å, where O had 3 Ge at 1.91 to 1.94 Å (of which 1 Ge is now 2.77 Å away), and lies 1.3 Å off the site.", "HSE06 often makes so wide a gap too narrow, by a few tenths of an eV or, in the widest, by over 2 eV, so levels may lie further from one edge or both than is given, and one just inside the true gap may be missed.", "The remaining notes are on the crystal's structure and ground state.", "Learned potentials relaxed some other structures of this formula and put them higher, and DFT didn't calculate them, so one may still be lower."], "on_the_method": {"known_error": "Twenty donors' levels were 0.13 eV from measured ones on average, but the eight deeper than 0.1 eV were 0.3 off and the worst 1.2."}}, "run_times": {"this_property": ["Our DFT code, r²SCAN single point (28 atoms, 24 k-points): 11 s on 4 vCPUs (AMD EPYC).", "Our DFT code, HSE06 single point with band energies (28 atoms, 36 k-points, bands at 1 k-point): 1.9 min on 16 vCPUs (AMD EPYC).", "Our DFT code, r²SCAN single point with band energies (28 atoms, 54 k-points, bands at 4 k-points): 18 s on 4 vCPUs (AMD EPYC).", "Our DFT code, r²SCAN DFPT Γ-point phonons, permittivity and Born charges with their ground state (28 atoms, 48 k-points, further k-points of its own for the field's response): 1.8 min on 16 vCPUs (AMD EPYC).", "pydefect, finite-size charge corrections, 19 runs: 2 s each on 4 vCPUs (AMD EPYC), summing to 38 s.", "Its runs, timed or not, include those on the perfect crystal, and the semilocal search for the defect's structures."]}}